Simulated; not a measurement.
{"formula": "CaAlSiO4F", "space_group": "C2/c", "property": "point defect", "of": {"defect": "B on Si's site"}, "method": {"name": "HSE06 supercell at one k-point, with the atoms held where r²SCAN left them after a search in PBEsol, and corrected for its size", "program": "VASP 6.6.1, with our DFT code for the band gap and the permittivities, and pydefect 0.10.1 for the correction", "known_error": "Only two deep acceptors' levels were checked, which were 0.06 and 0.13 eV deeper than measured."}, "notes": ["Charges from +1 to −1 were calculated, in a supercell of 80 atoms whose images lie 9.8 Å apart. There, at one mean-value k-point, away from Γ, VASP relaxed eight defect structures with PBEsol, and then, with r²SCAN, the best at each charge that the defect held. A relaxation stops, often at its first step in the second functional, once it is predicted to gain under 4 meV more in the first or 8 meV in the second, and that gain is counted. One that runs out of steps may have up to 50 meV left. The size correction (after Kumagai and Oba) uses a static permittivity of 7.2 to 12.4 by axis.", "Each charge's spin was chosen in PBEsol, at a k-point that splits degenerate levels, so a higher one may be the true one. Only the nearest neighbours are listed, so longer bonds may be left out.", "The remaining notes are on the crystal's structure and ground state.", "The gap in r²SCAN is typically 20 to 30% too narrow, by our tests."], "caution": "Some of these results are doubtful; see the notes after them.", "values": {"host_band_gap_eV": 7.27, "stable_charges": null, "transition_levels": [{"charges": "+1/0", "above_valence_band_eV": null, "below_conduction_band_eV": null}, {"charges": "0/-1", "above_valence_band_eV": 1.55, "below_conduction_band_eV": 5.72}]}, "structure": {"cell": {"a": 6.445, "b": 8.503, "c": 6.923, "beta": 114.81}, "sites": [["Ca", "4e", 0, 0.3356, 0.25], ["Al", "4a", 0, 0, 0], ["Si", "4e", 0, 0.6855, 0.25], ["O", "8f", 0.0981, 0.2054, 0.6113], ["O", "8f", 0.196, 0.4345, 0.9075], ["F", "4e", 0, 0.0676, 0.25]], "relaxed_in": "r²SCAN", "starting_structure": "a measured one from the Crystallography Open Database"}, "ground_state": {"method": "r²SCAN", "program": "our DFT code", "energy_above_hull_meV_per_atom": 0, "magnetic_order": "none"}, "notes_on_the_results": {"notes": ["VASP then ran HSE06 on three of the defect's structures and on the perfect cell, with the atoms held. Those are the states that were stable in r²SCAN or might become so, and the hybrid hasn't tested any other charge. The valence-band top is the perfect cell's highest level, moved by r²SCAN's step from its k-point to the true top, and the gap of 7.3 eV is HSE06's by our DFT code.", "The study in r²SCAN has these doubts. At a charge of +1, but for the move of the valence-band top to HSE06's, holes are bound hardly more deeply than in the perfect crystal, if at all, and may lie on the host. So that charge isn't counted. Whether a charge more positive than 0 is stable isn't known, since that turns on an energy that this method can't give. The hybrid ran only on its structures, so a level beside a charge of +1 isn't settled here either.", "As the Fermi level rises through the gap, the defect's charge seems to go from +1 to 0, then −1. (+1/0) isn't settled, and came out 0.45 eV above the valence-band top and 6.82 eV below the conduction-band bottom. (0/−1) lies 1.55 eV above the valence-band top and 5.72 eV below the conduction-band bottom.", "Counting from the valence-band top, the study from r²SCAN's energies, in the same gap, has (+1/0) at 0.86 eV; (0/−1) at 1.72 eV. Not all of that study's levels are settled.", "At a charge of −1, it has 4 O at 1.52 Å, where Si had 4 O at 1.64 Å. At a charge of 0, with one unpaired electron and 88% of the atoms' spin on two O, it has 4 O at 1.47 to 1.52 Å, where Si had 4 O at 1.64 Å. At a charge of +1, with two unpaired electrons and 88% of the atoms' spin on four O, it has 4 O at 1.48 Å, where Si had 4 O at 1.64 Å.", "HSE06 often makes so wide a gap too narrow, by a few tenths of an eV or, in the widest, by over 2 eV, so levels may lie further from one edge or both than is given, and one just inside the true gap may be missed."]}, "run_times": {"this_property": ["Our DFT code, r²SCAN single point (16 atoms, 63 k-points): 8 s on 4 vCPUs (AMD EPYC).", "Our DFT code, HSE06 single point (16 atoms, 30 k-points): 19 s on 16 vCPUs (AMD EPYC).", "Our DFT code, r²SCAN single point with band energies (16 atoms, 135 k-points, bands at 4 k-points): 17 s on 4 vCPUs (AMD EPYC).", "Our DFT code, r²SCAN DFPT Γ-point phonons, permittivity and Born charges with their ground state (16 atoms, 63 k-points, further k-points of its own for the field's response): 32 s on 16 vCPUs (AMD EPYC).", "pydefect, finite-size charge corrections, 9 runs: 1 to 4 s each on 4 vCPUs, summing to 23 s.", "Its runs, timed or not, include those on the perfect crystal, and the semilocal search for the defect's structures."]}}